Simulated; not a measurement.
{"material": "amorphous SiO₂/largely crystalline HfO₂ with an oxide layer of 50% In and 50% Nb, at 10.9×10¹⁴ cations/cm²", "family": "thinner and thicker dipole layers between amorphous silica and largely crystalline hafnia", "design": {"dopant": "Nb", "codopant": "In", "share": 50, "cations": 12}, "added_cations_1e14_per_cm2": {"In": 5.44, "Nb": 5.44}, "method": "Learned potentials made this structure. NEP89 quenched the two films, and PET-MAD relaxed them, and then, with every mass set to 25 u, melted the middle of the stack at 5000 K, held it at 3200 K for 4.5 ps, cooled it to 1400 K in 9 ps and then to 100 K, and relaxed it. r²SCAN at 500 eV (PAW, Γ point, dipole correction) then relaxed it for up to 12 steps, towards 0.12 eV/Å. Atoms tagged 0 stayed where the potentials put them, and those tagged 2 moved as one body. The undoped stacks' and crystalline oxides' values were calculated beforehand in the DFT code, with the same PAW files. A threshold shift is the vacuum step of a blank, which is the same stack with a layer of HfO₂, less this stack's. The blank's layer has as many cations as this one. What HSE06 adds to the blank is taken from a blank with eight. No cell was tested for whether bonds still join the silica to the hafnia.", "check_against_measurements": "At this dose the method failed its check. With La, Al and Y, mean shifts from the blank were 0.37 V off, where predicting no shift gives 0.29, though the three came out in the measured order. From the stack with no layer, which wasn't the check's zero, they were 0.20 V off. The measured values were interpolated or scaled from other doses, and the other elements and quantities are unchecked at this one. No measured shift was compared for In. No measured shift was compared for Nb.", "limits": "There is no silicon channel, gate metal or fixed charge, and the layer was put at the interface by hand. The potentials have no explicit long-range electrostatics. PET-MAD's energies favour large dipoles more than r²SCAN's do, so it probably exaggerates differences between layers. The slab's free faces can set its gap. The melt's height is fixed by an assumed volume for each oxide, which the added thickness mostly repeats.", "note": "This is one small glass. Its step scatters from glass to glass by 0.6 to 1.2 V, depending on the layer, so only the mean of many is a prediction. A state's shares are as the DFT code divides it among the atoms, and another division would give other shares.", "zero_of_the_shifts": "The blank only adds HfO₂ to HfO₂, which should shift nothing, yet its vacuum step lies 0.41 ± 0.05 V from that of the stack with no layer, for an unknown cause. So the zero of these shifts is unsure by about that much, and those from the blank were mostly more negative than the measured ones. This layer's mean shift is negative from the blank and positive from the stack with no layer, so the calculation doesn't show which way it moves a threshold.", "threshold_shift_of_all_cells_V": {"mean": -0.185, "standard_error": 0.071, "cells": 127, "mean_from_the_stack_with_no_layer": 0.226}, "r2SCAN": {"vacuum_step_hafnia_less_silica_eV": -1.651, "slab_gap_eV": 3.236, "highest_filled_state_shares": {"Si": 0.0, "O": 0.95, "Hf": 0.04, "In": 0.0, "Nb": 0.0}, "lowest_empty_state_shares": {"Si": 0.01, "O": 0.45, "Hf": 0.04, "In": 0.28, "Nb": 0.21}, "threshold_shift_V": 0.223, "largest_force_left_eV_per_angstrom": 0.107, "dopants": {"In": {"effective_coordination_number": 5.31, "oxygen_bond_angstrom": 2.166, "share_of_its_oxygens_on_Si": 0.16, "share_of_its_oxygens_on_Hf": 0.52}, "Nb": {"effective_coordination_number": 4.93, "oxygen_bond_angstrom": 1.947, "share_of_its_oxygens_on_Si": 0.25, "share_of_its_oxygens_on_Hf": 0.29}}, "Si_O_Si_bridges": 44, "oxygens_on_one_Si": 8, "O_O_bonds": 0}, "structure_from_the_learned_potentials": {"cell_angstrom": [10.5, 10.5, 31.0], "elements": "Si Si O O O Si O Si Si O O Si O O Si O O O O O O Si O O Si Si Si Si O O O Si O O O O Si O Si O O O O O Si O O O Si O O Si O Si O O Si O O O Si O Si O O O O O Si O Si O O O O Hf O Hf O Hf O O Hf O Hf Hf O O Hf O O O Hf O Hf O Hf O O O Hf O Hf O Hf Hf O Hf O O O O O O O O O O O O Hf O O O O Hf Hf O O Hf O O O Hf Hf Hf O Hf O O Hf O O O O O O O O O In O O In Nb O O Nb In Nb O O O O O In O O O O Nb Nb O O Nb O In In O O", "tags": "011011000100011110110110101111011001110111111100100100111010000011000100212111112222122221121212211111221112212111212121221212121222212221112211111111111111111111111111111111111111", "positions_angstrom": [[5.265, 9.789, 6.342], [7.445, 5.869, 9.42], [3.814, 8.214, 14.612], [4.364, 3.748, 6.747], [8.547, 5.344, 10.498], [0.32, 5.867, 12.81], [2.082, 4.79, 7.398], [4.171, 7.804, 8.356], [0.012, 1.104, 7.069], [3.152, 9.613, 11.921], [4.382, 6.175, 8.075], [0.307, 8.926, 6.078], [2.952, 1.602, 7.552], [3.706, 2.488, 16.493], [10.458, 8.191, 11.288], [9.499, 2.793, 15.493], [4.35, 7.295, 11.905], [5.263, 8.869, 7.72], [9.587, 3.06, 11.175], [0.029, 9.577, 12.12], [6.665, 4.502, 8.868], [3.063, 8.118, 11.286], [1.762, 2.916, 9.303], [0.81, 10.486, 6.181], [9.574, 10.379, 13.145], [8.231, 9.89, 6.315], [7.0, 8.954, 14.037], [5.755, 7.987, 11.331], [4.965, 2.861, 13.886], [8.752, 0.796, 12.112], [0.596, 0.721, 8.567], [8.265, 2.201, 11.522], [9.485, 0.366, 16.816], [3.448, 6.298, 5.706], [4.139, 8.991, 5.416], [5.447, 9.518, 10.753], [4.167, 0.06, 11.055], [7.418, 2.212, 10.131], [2.056, 1.378, 8.885], [9.822, 4.93, 13.71], [9.564, 8.213, 9.913], [6.693, 8.213, 12.637], [6.484, 7.007, 10.196], [7.187, 2.665, 12.648], [9.93, 4.473, 10.455], [4.878, 1.249, 11.856], [1.498, 8.148, 5.287], [10.365, 4.466, 8.874], [10.264, 1.416, 15.751], [6.758, 9.815, 5.656], [2.825, 8.132, 7.497], [6.187, 3.208, 9.734], [8.307, 6.558, 8.167], [2.994, 7.885, 5.89], [3.622, 8.14, 9.776], [3.106, 0.629, 9.908], [5.552, 2.633, 12.422], [8.932, 0.849, 6.706], [9.894, 7.133, 12.382], [9.318, 9.075, 5.388], [3.603, 5.219, 6.967], [0.397, 2.699, 6.959], [4.455, 2.186, 7.354], [5.073, 0.924, 6.517], [5.398, 3.636, 11.109], [0.598, 5.092, 11.406], [5.297, 2.321, 8.753], [10.45, 8.149, 7.496], [1.056, 3.74, 8.067], [1.637, 6.313, 13.688], [9.045, 8.014, 8.326], [8.076, 9.159, 7.748], [2.074, 5.584, 25.654], [3.979, 9.609, 20.027], [9.069, 5.583, 25.65], [9.081, 8.371, 20.332], [7.426, 4.281, 15.854], [3.822, 5.922, 21.588], [4.477, 0.015, 16.673], [7.286, 0.568, 21.603], [9.062, 2.774, 25.71], [2.068, 0.333, 25.66], [0.32, 1.625, 25.288], [0.324, 0.371, 23.704], [9.049, 3.092, 20.416], [9.076, 9.462, 24.19], [9.074, 0.334, 25.661], [0.319, 3.098, 23.901], [3.821, 6.873, 25.286], [7.204, 1.931, 20.021], [7.354, 7.248, 20.008], [5.571, 8.023, 25.713], [7.336, 5.862, 21.58], [5.567, 0.333, 25.646], [0.482, 5.41, 18.342], [7.329, 0.366, 23.703], [2.072, 4.211, 24.182], [9.065, 7.015, 21.923], [1.997, 4.489, 22.034], [2.107, 1.723, 21.779], [5.494, 3.225, 20.373], [5.588, 7.027, 21.847], [9.066, 4.208, 24.184], [7.307, 5.62, 23.704], [0.301, 5.906, 21.614], [3.728, 0.479, 21.532], [6.736, 1.997, 16.993], [5.564, 4.213, 24.186], [2.074, 2.775, 25.71], [3.624, 1.852, 19.724], [2.071, 8.025, 25.712], [10.381, 6.867, 19.801], [2.07, 9.737, 22.035], [5.708, 9.653, 21.958], [7.326, 8.344, 23.901], [9.034, 1.668, 21.827], [5.566, 5.581, 25.664], [9.004, 9.677, 22.007], [3.809, 0.364, 23.698], [3.762, 4.437, 20.214], [5.572, 9.455, 24.183], [5.564, 2.773, 25.71], [2.082, 6.986, 21.415], [3.822, 8.34, 23.893], [7.507, 9.896, 19.83], [3.816, 1.624, 25.28], [2.001, 3.191, 20.346], [3.818, 3.088, 23.885], [5.612, 4.467, 22.01], [7.32, 6.873, 25.288], [0.324, 8.344, 23.891], [0.326, 5.621, 23.699], [7.314, 3.093, 23.891], [0.367, 0.478, 21.544], [0.324, 6.877, 25.282], [2.073, 9.461, 24.184], [3.825, 5.617, 23.702], [5.663, 8.389, 20.272], [5.42, 1.69, 21.727], [4.288, 6.973, 19.746], [7.317, 1.627, 25.282], [9.076, 8.023, 25.713], [3.171, 5.297, 16.062], [7.302, 4.446, 20.025], [6.416, 5.975, 17.582], [2.032, 9.741, 18.095], [0.222, 4.432, 20.143], [8.529, 9.448, 13.982], [6.328, 8.634, 17.662], [0.303, 1.929, 20.044], [3.944, 5.612, 18.124], [5.988, 10.12, 14.606], [3.942, 7.526, 16.943], [3.014, 1.018, 17.856], [7.209, 4.027, 17.72], [1.163, 7.991, 15.911], [8.866, 5.444, 17.71], [2.563, 7.036, 15.254], [2.21, 8.366, 19.765], [2.181, 3.529, 15.959], [10.416, 0.625, 14.324], [1.935, 3.896, 18.317], [1.986, 6.658, 18.398], [1.923, 3.365, 14.28], [9.022, 4.46, 22.023], [7.876, 0.817, 18.209], [8.838, 6.685, 15.576], [0.243, 9.556, 20.043], [0.521, 4.86, 16.317], [8.743, 2.952, 18.34], [9.267, 4.752, 15.474], [5.056, 8.809, 16.206], [6.706, 7.904, 15.309], [9.036, 8.299, 18.016], [7.755, 7.181, 17.055], [1.52, 7.707, 11.104], [5.397, 1.639, 15.447], [0.252, 9.24, 17.303], [1.2, 1.715, 16.471], [5.394, 3.844, 18.334]]}, "structure_after_r2SCAN": {"cell_angstrom": [10.5, 10.5, 31.0], "elements": "Si Si O O O Si O Si Si O O Si O O Si O O O O O O Si O O Si Si Si Si O O O Si O O O O Si O Si O O O O O Si O O O Si O O Si O Si O O Si O O O Si O Si O O O O O Si O Si O O O O Hf O Hf O Hf O O Hf O Hf Hf O O Hf O O O Hf O Hf O Hf O O O Hf O Hf O Hf Hf O Hf O O O O O O O O O O O O Hf O O O O Hf Hf O O Hf O O O Hf Hf Hf O Hf O O Hf O O O O O O O O O In O O In Nb O O Nb In Nb O O O O O In O O O O Nb Nb O O Nb O In In O O", "tags": "011011000100011110110110101111011001110111111100100100111010000011000100212111112222122221121212211111221112212111212121221212121222212221112211111111111111111111111111111111111111", "positions_angstrom": [[5.265, 9.789, 6.342], [7.442, 5.859, 9.4], [3.435, 8.192, 14.496], [4.364, 3.748, 6.747], [8.518, 5.306, 10.486], [0.167, 5.774, 12.756], [2.082, 4.79, 7.398], [4.171, 7.804, 8.356], [0.012, 1.104, 7.069], [3.152, 9.614, 11.906], [4.382, 6.175, 8.075], [0.307, 8.926, 6.078], [2.952, 1.602, 7.552], [3.387, 2.342, 16.208], [10.421, 8.147, 11.282], [9.203, 2.689, 15.359], [4.324, 7.279, 11.886], [5.263, 8.869, 7.72], [9.555, 2.997, 11.141], [-0.068, 9.516, 12.129], [6.665, 4.502, 8.868], [3.039, 8.113, 11.287], [1.765, 2.916, 9.301], [0.81, 10.486, 6.181], [9.427, 10.313, 13.094], [8.231, 9.89, 6.315], [6.838, 8.919, 13.936], [5.719, 7.947, 11.267], [4.832, 2.906, 13.764], [8.628, 0.716, 12.032], [0.596, 0.721, 8.567], [8.218, 2.161, 11.49], [9.187, 0.262, 16.669], [3.448, 6.298, 5.706], [4.139, 8.991, 5.416], [5.428, 9.488, 10.715], [4.164, 0.045, 11.022], [7.388, 2.202, 10.099], [2.056, 1.378, 8.885], [9.563, 4.837, 13.514], [9.549, 8.2, 9.902], [6.686, 8.133, 12.547], [6.449, 6.984, 10.134], [7.148, 2.66, 12.616], [9.89, 4.419, 10.43], [4.9, 1.239, 11.793], [1.498, 8.148, 5.287], [10.365, 4.466, 8.874], [9.987, 1.332, 15.657], [6.758, 9.815, 5.656], [2.825, 8.132, 7.497], [6.18, 3.217, 9.713], [8.307, 6.558, 8.167], [2.994, 7.885, 5.89], [3.584, 8.12, 9.769], [3.1, 0.615, 9.893], [5.515, 2.652, 12.352], [8.932, 0.849, 6.706], [9.808, 7.079, 12.328], [9.318, 9.075, 5.388], [3.603, 5.219, 6.967], [0.397, 2.699, 6.959], [4.455, 2.186, 7.354], [5.073, 0.924, 6.517], [5.376, 3.664, 11.065], [0.556, 5.043, 11.368], [5.297, 2.321, 8.753], [10.45, 8.149, 7.496], [1.056, 3.74, 8.067], [1.433, 6.167, 13.693], [9.045, 8.014, 8.326], [8.076, 9.159, 7.748], [1.703, 5.339, 25.344], [3.691, 9.485, 19.718], [8.698, 5.339, 25.341], [8.704, 8.162, 20.065], [7.084, 4.136, 15.606], [3.479, 5.734, 21.305], [4.234, -0.095, 16.494], [6.907, 0.366, 21.322], [8.692, 2.529, 25.4], [1.697, 0.088, 25.35], [-0.05, 1.38, 24.978], [-0.046, 0.127, 23.395], [8.698, 2.902, 20.14], [8.705, 9.218, 23.881], [8.703, 0.09, 25.352], [-0.051, 2.853, 23.592], [3.451, 6.629, 24.977], [6.824, 1.735, 19.745], [7.015, 7.023, 19.684], [5.2, 7.778, 25.404], [6.966, 5.649, 21.277], [5.196, 0.088, 25.337], [0.131, 5.269, 18.08], [6.958, 0.121, 23.394], [1.701, 3.966, 23.873], [8.685, 6.798, 21.647], [1.644, 4.264, 21.735], [1.742, 1.5, 21.47], [5.113, 3.009, 20.084], [5.244, 6.812, 21.511], [8.696, 3.964, 23.875], [6.936, 5.375, 23.395], [-0.065, 5.708, 21.333], [3.378, 0.289, 21.239], [6.453, 1.835, 16.73], [5.194, 3.968, 23.877], [1.703, 2.531, 25.401], [3.304, 1.715, 19.466], [1.701, 7.781, 25.403], [10.029, 6.697, 19.544], [1.699, 9.5, 21.667], [5.366, 9.426, 21.661], [6.955, 8.099, 23.592], [8.668, 1.448, 21.524], [5.196, 5.336, 25.355], [8.67, 9.458, 21.716], [3.438, 0.119, 23.389], [3.416, 4.306, 19.886], [5.201, 9.21, 23.874], [5.193, 2.529, 25.401], [1.718, 6.764, 21.127], [3.452, 8.095, 23.584], [7.136, 9.702, 19.568], [3.446, 1.379, 24.971], [1.633, 3.012, 20.06], [3.448, 2.843, 23.576], [5.226, 4.247, 21.716], [6.95, 6.628, 24.979], [-0.046, 8.099, 23.582], [-0.045, 5.376, 23.39], [6.943, 2.849, 23.582], [-0.006, 0.271, 21.222], [-0.047, 6.632, 24.973], [1.702, 9.217, 23.875], [3.455, 5.372, 23.393], [5.333, 8.223, 19.917], [5.063, 1.484, 21.465], [3.866, 6.862, 19.474], [6.946, 1.382, 24.973], [8.706, 7.779, 25.404], [2.877, 5.165, 15.908], [6.928, 4.249, 19.732], [5.987, 5.768, 17.32], [1.763, 9.609, 17.884], [-0.142, 4.254, 19.872], [8.356, 9.44, 13.97], [5.903, 8.404, 17.557], [-0.055, 1.752, 19.766], [3.711, 5.465, 17.87], [5.738, 10.039, 14.405], [3.614, 7.424, 16.77], [2.692, 0.889, 17.587], [6.861, 3.808, 17.452], [0.771, 8.004, 15.72], [8.482, 5.279, 17.492], [2.207, 7.008, 15.251], [1.93, 8.187, 19.501], [1.879, 3.445, 15.762], [10.265, 0.576, 14.244], [1.555, 3.748, 18.064], [1.599, 6.555, 18.042], [1.55, 3.265, 14.098], [8.65, 4.243, 21.734], [7.541, 0.642, 17.972], [8.429, 6.53, 15.377], [-0.184, 9.408, 19.647], [0.183, 4.812, 16.068], [8.409, 2.775, 18.092], [8.926, 4.636, 15.243], [4.735, 8.698, 15.979], [6.435, 7.878, 15.19], [8.642, 8.152, 17.783], [7.372, 6.992, 16.902], [1.494, 7.699, 11.147], [5.087, 1.52, 15.213], [-0.092, 9.141, 17.258], [0.899, 1.644, 16.394], [5.054, 3.596, 18.053]]}, "run_times": ["melt and quench of 2 cells with the learned potential PET-MAD, 64 runs (180 atoms): 2,372 to 5,645 s each on 4 vCPUs (AMD EPYC, Intel Xeon).", "r²SCAN relaxation, 128 runs (180 atoms): 135 to 1,018 s each on 16 vCPUs (AMD EPYC, Intel Xeon).", "HSE06 single point, 4 runs (180 atoms): 771 to 895 s each on 16 vCPUs (AMD EPYC)."]}